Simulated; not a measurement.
{"formula": "KBa2PaO5", "space_group": "Immm", "property": "refractive index and optical absorption", "method": {"name": "r²SCAN by independent particles, moved to HSE06's gap, without excitons, local fields, phonons or spin–orbit coupling", "program": "dft", "known_error": "In our tests on 54 crystals with direct gaps over 1.2 eV, it missed the refractive index measured below the gap by 3% on average, while Abbe numbers were about a quarter too high, and absorption near the edge was often only half the measured."}, "notes": ["If p, d or f levels of Pa form a band edge, spin–orbit coupling mixes them, which can brighten a weak or forbidden transition, though not one that parity forbids, and can shrink the spread between polarisations. r²SCAN misplaces the f levels of Pa, so the transitions from or to them are unreliable.", "The onsets share the error of HSE06's gap. In our three tests on gaps that end in an empty f level, HSE06 without spin–orbit coupling lay 0 to 1.1 eV above the measured optical gap.", "Coordinates of k are in the reciprocal axes of the conventional cell.", "The remaining notes are on the crystal's structure and ground state.", "Few compounds of Pa have been made, so a missing competing phase is likelier than usual.", "Where empty 5f levels set the gap, that in r²SCAN can be far narrower than a hybrid functional's, and we haven't tested it against measurement.", "With spin–orbit coupling a gap in r²SCAN is usually too narrow, so it needn't be nearer the real one than the gap without."], "caution": "Some of these results are doubtful; see the notes after them.", "structure": {"cell": {"a": 4.412, "b": 6.548, "c": 12.514}, "sites": [["K", "2a", 0, 0, 0], ["Ba", "4j", 0.5, 0, 0.2745], ["Pa", "2c", 0.5, 0.5, 0], ["O", "2d", 0.5, 0, 0.5], ["O", "8l", 0, 0.2197, 0.3696]], "relaxed_in": "r²SCAN", "starting_structure": "a calculated one from the Alexandria database"}, "values": {"refractive_index_at_long_wavelengths": 1.85, "electronic_permittivity": 3.43, "refractive_index_at_589_nm": 1.88, "refractive_index_at_589_nm_by_polarisation": {"along a": 1.86, "along b": 1.86, "along c": 1.93}, "birefringence_at_long_wavelengths": 0.061, "birefringence_at_589_nm": 0.064, "abbe_number": 36, "onset_of_direct_absorption_at_1_per_μm_eV": 5.07, "onset_above_band_gap_eV": 0.73, "onset_of_direct_absorption_at_10_per_μm_eV": 5.75, "direct_absorption_at_589_nm_per_μm": 0, "efficiency_of_an_ideal_solar_cell_0.5_μm_thick_by_direct_absorption_percent": 0.0}, "ground_state": {"method": "r²SCAN", "program": "dft", "energy_above_hull_meV_per_atom": 40, "magnetic_order": "none"}, "notes_on_the_results": {"notes": ["Every transition is moved up by 1.21 eV, which makes the least direct gap 4.65 eV, as in HSE06. The band gap in HSE06 is 4.34 eV, and without phonons nothing is absorbed between the two.", "The transition across r²SCAN's least direct gap, at a point near k = (0.24, 0, 1), is weak: its Kane energy 2|p|²/m is 0.01 eV, as a mean over polarisations (0.00 along a, 0.00 along b and 0.04 along c). The first transition at that point whose mean Kane energy is 1 eV or more lies 2.29 eV higher.", "Direct absorption that is under 1 per μm, but can still matter in a thick piece, begins at the least direct gap of 4.65 eV.", "Some polarisation reaches 1 per μm at 4.91 eV, and at 5.14 eV all of them do, a spread of 0.23 eV. By axis, it is first reached at 5.14 eV along a, 5.08 eV along b and 4.91 eV along c. In between, the strongest absorption falls back to 1.4 per μm, at 5.12 eV.", "Up to 12 eV, the mean ε₂, smoothed by 0.1 eV, has peaks of 3.8 at 7.1 eV, 5.2 at 8.5 eV and 5.2 at 9.0 eV.", "Spin–orbit coupling, which is left out, narrows the least direct gap by 0.32 eV, and may move the onsets by as much."]}, "run_times": {"this_property": ["HSE06 single point with band energies (9 atoms, 36 k-points, bands at 5 k-points): 39 s on 16 vCPUs (Intel Xeon).", "r²SCAN single point with independent-particle optics (9 atoms, 120 k-points, 60-point k-mesh for the optics, 94 bands, k·p interpolation between the k-points): 69 s on 4 vCPUs (Intel Xeon).", "r²SCAN single point with independent-particle optics (9 atoms, 120 k-points, 1 k-point for the optics, 39 empty bands): 20 s on 4 vCPUs (Intel Xeon).", "Together these used 16 vCPU-minutes."]}}